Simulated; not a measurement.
{"formula": "YRu2", "space_group": "P6_3/mmc", "property": "shifts of the vibrations at Γ with pressure", "method": {"name": "harmonic modes at Γ, from force constants by displacements in r²SCAN, in cells with 2% less and more volume, with the shape and atoms relaxed, in the same magnetic order", "program": "The DFT code, with our own scripts for the modes and their slopes", "known_error": "In our only test on a metal, Sb, the slope was nearly twice the measured one, while in 14 insulators without moments, half of 62 measured slopes, all under 10 cm⁻¹ per GPa, were met within 0.4."}, "notes": ["A Grüneisen parameter is −d ln ν/d ln V, and a slope is that times the frequency over the bulk modulus, both at zero pressure and 0 K.", "A line whose frequency is imaginary or zero is given no shift.", "In our tests, two codes' Grüneisen parameters differed by up to 0.15 for lines above 170 cm⁻¹, and mostly by up to 0.4 for those from 90 to 150, and none under 90 was compared. For a line near 90 cm⁻¹ that pressure softens fast, they were −5.9 and −4.4.", "In our tests on 20 non-magnetic metals in r²SCAN, 1.5 times the k-points along each axis changed the highest line's Grüneisen parameter by 3% or less in 18, and by 10 and 14% in the other two.", "A negative frequency is an imaginary one.", "The k-points can move a metal's low modes far: in our tests a denser mesh raised one by half in one metal, and made a large imaginary one real in another."], "caution": "Some of these results are doubtful; see the notes after them.", "values": {"highest_mode_slope_cm-1_per_GPa": 3.8, "highest_mode_gruneisen_parameter": 2.7, "least_gruneisen_parameter_of_modes_from_50_cm-1": -0.5, "modes": [{"frequency_cm-1": -4, "symmetry": "E1u", "allowed_in": "infrared", "gruneisen_parameter": null, "slope_cm-1_per_GPa": null, "kinetic_energy_and_motion": "Ru 89%"}, {"frequency_cm-1": 57, "symmetry": "E2g", "allowed_in": "Raman", "gruneisen_parameter": 9.7, "slope_cm-1_per_GPa": 3.1, "kinetic_energy_and_motion": "Ru 99%"}, {"frequency_cm-1": 65, "symmetry": "E2u", "allowed_in": "neither Raman nor infrared", "gruneisen_parameter": 2.5, "slope_cm-1_per_GPa": 0.9, "kinetic_energy_and_motion": "Y 57%, Ru 43%"}, {"frequency_cm-1": 93, "symmetry": "E2g", "allowed_in": "Raman", "gruneisen_parameter": 2.0, "slope_cm-1_per_GPa": 1.1, "kinetic_energy_and_motion": "Ru 77%, Y 23%"}, {"frequency_cm-1": 102, "symmetry": "E1u", "allowed_in": "infrared", "gruneisen_parameter": 3.0, "slope_cm-1_per_GPa": 1.7, "kinetic_energy_and_motion": "Ru 91%"}, {"frequency_cm-1": 130, "symmetry": "B1u", "allowed_in": "neither Raman nor infrared", "gruneisen_parameter": -0.5, "slope_cm-1_per_GPa": -0.3, "kinetic_energy_and_motion": "Ru 100%"}, {"frequency_cm-1": 133, "symmetry": "A2u", "allowed_in": "infrared", "gruneisen_parameter": 2.3, "slope_cm-1_per_GPa": 1.7, "kinetic_energy_and_motion": "Y 59%, Ru 41%"}, {"frequency_cm-1": 136, "symmetry": "B1g", "allowed_in": "neither Raman nor infrared", "gruneisen_parameter": 1.7, "slope_cm-1_per_GPa": 1.3, "kinetic_energy_and_motion": "Y 99%"}, {"frequency_cm-1": 138, "symmetry": "A2g", "allowed_in": "neither Raman nor infrared", "gruneisen_parameter": -0.2, "slope_cm-1_per_GPa": -0.2, "kinetic_energy_and_motion": "Ru 100%"}, {"frequency_cm-1": 146, "symmetry": "E2u", "allowed_in": "neither Raman nor infrared", "gruneisen_parameter": 0.7, "slope_cm-1_per_GPa": 0.6, "kinetic_energy_and_motion": "Ru 94%"}, {"frequency_cm-1": 156, "symmetry": "E2u", "allowed_in": "neither Raman nor infrared", "gruneisen_parameter": 2.5, "slope_cm-1_per_GPa": 2.2, "kinetic_energy_and_motion": "Ru 62%, Y 38%"}, {"frequency_cm-1": 157, "symmetry": "B1g", "allowed_in": "neither Raman nor infrared", "gruneisen_parameter": 2.1, "slope_cm-1_per_GPa": 1.9, "kinetic_energy_and_motion": "Ru 99%"}, {"frequency_cm-1": 161, "symmetry": "E1g", "allowed_in": "Raman", "gruneisen_parameter": 1.4, "slope_cm-1_per_GPa": 1.2, "kinetic_energy_and_motion": "Ru 99%"}, {"frequency_cm-1": 173, "symmetry": "E1g", "allowed_in": "Raman", "gruneisen_parameter": 1.3, "slope_cm-1_per_GPa": 1.3, "kinetic_energy_and_motion": "Y 99%"}, {"frequency_cm-1": 176, "symmetry": "E1u", "allowed_in": "infrared", "gruneisen_parameter": 2.24, "slope_cm-1_per_GPa": 2.2, "kinetic_energy_and_motion": "Ru 50%, Y 50%"}, {"frequency_cm-1": 176, "symmetry": "B2u", "allowed_in": "neither Raman nor infrared", "gruneisen_parameter": 1.64, "slope_cm-1_per_GPa": 1.6, "kinetic_energy_and_motion": "Y 61%, Ru 39%"}, {"frequency_cm-1": 182, "symmetry": "A1g", "allowed_in": "Raman", "gruneisen_parameter": 1.17, "slope_cm-1_per_GPa": 1.2, "kinetic_energy_and_motion": "Y 98%"}, {"frequency_cm-1": 184, "symmetry": "B2u", "allowed_in": "neither Raman nor infrared", "gruneisen_parameter": 2.16, "slope_cm-1_per_GPa": 2.2, "kinetic_energy_and_motion": "Ru 63%, Y 37%"}, {"frequency_cm-1": 194, "symmetry": "A2u", "allowed_in": "infrared", "gruneisen_parameter": 3.2, "slope_cm-1_per_GPa": 3.5, "kinetic_energy_and_motion": "Ru 89%"}, {"frequency_cm-1": 203, "symmetry": "E2g", "allowed_in": "Raman", "gruneisen_parameter": 1.66, "slope_cm-1_per_GPa": 1.9, "kinetic_energy_and_motion": "Y 75%, Ru 25%"}, {"frequency_cm-1": 239, "symmetry": "A1g", "allowed_in": "Raman", "gruneisen_parameter": 2.35, "slope_cm-1_per_GPa": 3.2, "kinetic_energy_and_motion": "Ru 98%"}, {"frequency_cm-1": 251, "symmetry": "B2u", "allowed_in": "neither Raman nor infrared", "gruneisen_parameter": 2.7, "slope_cm-1_per_GPa": 3.8, "kinetic_energy_and_motion": "Ru 97%"}], "bulk_modulus_GPa": 176, "percent_change_of_axes_for_1_percent_of_volume": {"a": 0.29, "c": 0.42}}, "structure": {"cell": {"a": 5.223, "c": 8.951}, "sites": [["Y", "4f", "1/3", "2/3", 0.0677], ["Ru", "2a", 0, 0, 0], ["Ru", "6h", 0.8296, 0.6592, 0.25]], "relaxed_in": "r²SCAN", "starting_structure": "a calculated one from the Materials Project"}, "ground_state": {"method": "r²SCAN", "program": "dft", "energy_above_hull_meV_per_atom": 0, "magnetic_order": "ferromagnetic", "kind_of_order_is_decided_in_this_method": false}, "notes_on_the_results": {"notes": ["In frozen waves, with the same functional and other k-points, the mode nearest to the one at 4i cm⁻¹ lies at 15, so that frequency is doubtful.", "The moments nearly vanish within this range of volume, which may be part of what moves the lines.", "If it's really a metal, free electrons largely hide the infrared lines.", "The lowest frequency is too near zero to tell whether the crystal would distort, since for such a vibration a real one under 21 cm⁻¹ can't be told from an imaginary one.", "A separate calculation of its harmonic spectrum, by frozen waves, found no imaginary mode at its own wavevectors.", "The remaining notes are on the crystal's structure and ground state.", "Learned potentials relaxed some other structures of this formula and put them higher, and DFT didn't calculate them, so one may still be lower.", "The magnetic order is undecided, since the lowest states are too close to rank with confidence. DFT often gives a metal weak moments that the real one lacks, so this one's may not be real."]}, "run_times": {"this_property": ["r²SCAN relaxation in a fixed cell, 9 runs (12 atoms, 600 k-points, spin-polarised): from 16 s (1 step) to 44 s (3 steps) on 16 vCPUs (AMD EPYC), summing to 5.2 min.", "r²SCAN finite-difference Γ-point phonons with their ground state, 3 runs (12 atoms, 600 k-points, spin-polarised): 8.4 to 16 min each on 16 vCPUs (AMD EPYC), summing to 36 min.", "Together these used 11 vCPU-hours."]}}